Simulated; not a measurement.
{"property": "migration barrier of a dopant or an impurity", "host": "GaSb", "host_structure": "zinc-blende", "guest": "Cu", "defect": "interstitial Cu", "charge": 1, "unpaired_electrons": 0, "choice_of_charge": "A rough first look in r²SCAN tried the charges +2, +1 and 0, and set aside +2 and 0, for which it had no lowest form that held its carriers. This one was taken as the only one left. It needn't be the stable one at a given Fermi level.", "definition": "The highest point of the lowest path that was found on which the guest can travel without end in at least one direction, counted from the defect's lowest form (a form is a relaxed local minimum), at a fixed charge and spin. As for diffusion in equilibrium, the path needn't pass through that form, though a guest that starts there has to get out of it first. The guest may take a host atom's site while that atom stays beside it (within 3.3 Å for the lowest form, unless the path has a lower one, and about 4.7 Å on the way, or 0.3 Å more in the larger cell). It leaves out the energy to form the defect, and any trapping at others.", "method": "Plane-wave PAW DFT in our DFT code, on the host's r²SCAN lattice, with the supercell fixed and all atoms free. Forms were relaxed from many starts and joined by climbing-image elastic bands, in r²SCAN at 420 eV, in 64 sites with 2×2×2 k-points. The search then went on from its low forms and hops in 128 sites with one mean-value k-point. In all it took 66 relaxations and 27 bands in r²SCAN. r²SCAN's barrier is from single points on the deciding structures, at 520 eV with 2×2×2 k-points. HSE06's adds to each of those the change from r²SCAN to HSE06 in the 64-site cell, where both relaxed the forms and the bands. HSE06 had no search of its own. The barrier has no spin polarisation. Single points at 420 eV, with the searches' k-points, then tested the lowest form and the highest saddle against r²SCAN's triplet and, if that lay under 2.5 eV above, against a start with opposite spins. Warnings about magnetism can come from those. A charged cell has a uniform background, and no correction, which would nearly cancel in a barrier. There is no zero-point, thermal, spin–orbit or added dispersion term.", "known_errors": "Against measured barriers of interstitials, r²SCAN missed 13 in covalent semiconductors, mostly silicon, by 0.11 eV on average (at worst 0.75 too low); 5 of H, Li and He in TiO₂, SnO₂ and In₂O₃ by 0.42 eV on average (at worst 1.15 too low); and 10 loosely measured ones, most in nitrides, by 0.43 eV on average (at worst 1.15 too low). HSE06 did about as well. None was of a halogen or in HfO₂, ZrO₂ or Al₂O₃, and a measured barrier can include trapping or be along a harder direction. The search can miss a lower form or path. A second one, with other random starts and twice the effort, moved 3 of 97 barriers by over 0.1 eV. VASP, on the same structures, came within 0.02 eV of 18 r²SCAN barriers of closed-shell defects in hosts with a gap, on average, and 0.11 at worst.", "migration_barrier_eV": {"r2SCAN": 0.22, "HSE06": 0.12}, "r2SCAN_barrier_is_for_travel": "in all three dimensions", "directions": {"about": "These are r²SCAN's as relaxed, and those by extent count from form A. Directions and planes are in the conventional cell, and stand for their equivalents, which together may span more dimensions than one path does. All but the lowest had a lighter search, and so are upper bounds.", "r2SCAN_barriers_by_extent_of_travel_eV": {"in all three dimensions": 0.25}}, "path": {"about": "Structures and energies here are r²SCAN's as relaxed, before the final single points, and energies count from form A. A letter stands for all of a form's copies by symmetry, and a hop may be taken either way. Up to five of the lowest forms are listed, with those on the path. Other atoms than those named may lie well off their sites.", "forms": {"A": {"r2SCAN_energy_eV": 0.0, "is": "Cu between the sites. Nearest to the guest are 3 Ga at 2.59 Å and 3 Sb at 2.64 Å."}}, "hops": [{"hop": 1, "between": ["A", "A"], "largest_moves": "Cu by 2.1 Å", "r2SCAN_energies_along_it_eV": [0.05, 0.14, 0.25, 0.19, 0.08, 0.05], "is_the_highest": true}, {"hop": 2, "between": ["A", "A"], "largest_moves": "Cu by 2.3 Å", "r2SCAN_energies_along_it_eV": [0.05, 0.16, 0.24, 0.21, 0.08, 0.0]}], "a_sequence_of_hops_that_repeats": [1, 2], "at_the_highest_saddle": "Nearest to the guest are 2 Ga at 2.57 to 2.58 Å, 1 Sb at 2.79 Å, 2 Ga at 2.84 Å and 4 Sb at 3.09 to 3.10 Å."}, "r2SCAN_as_relaxed_by_sites_in_the_supercell_eV": {"64": 0.22, "128": 0.25, "64, for the larger cell's form and saddle": 0.22}, "structures": {"about": "The cells are the host's r²SCAN ones. The atoms are those within 4.5 Å of the guest, in Å from it, as r²SCAN relaxed them. The saddle needn't lie beside the lowest form.", "space_group": "F-43m (216)", "conventional_cell_ang": [[6.132, 0.0, 0.0], [0.0, 6.132, 0.0], [0.0, 0.0, 6.132]], "supercell_ang": [[0.0, 12.265, 12.265], [12.265, 0.0, 12.265], [12.265, 12.265, 0.0]], "lowest_form": ["Cu 0.00 0.00 0.00", "Ga -2.32 -0.81 -0.81", "Ga 0.82 -0.82 2.32", "Ga 0.82 2.32 -0.82", "Sb 2.42 0.75 0.75", "Sb -0.75 -2.42 0.75", "Sb -0.75 0.75 -2.42", "Ga -2.26 2.26 2.26", "Sb -3.81 0.74 0.74", "Sb -0.74 0.73 3.81", "Sb -0.74 3.81 0.73", "Sb 2.33 -2.33 -2.33", "Ga 3.90 -0.82 -0.82", "Ga 0.82 -3.90 -0.82", "Ga 0.82 -0.82 -3.90"], "highest_saddle": ["Cu 0.00 0.00 0.00", "Ga -1.27 1.58 1.58", "Ga -1.27 -1.59 -1.58", "Sb -2.79 0.00 0.00", "Ga 1.85 1.52 -1.53", "Ga 1.85 -1.53 1.52", "Sb 0.30 3.07 0.00", "Sb 0.30 0.00 3.07", "Sb 0.30 -0.01 -3.08", "Sb 0.30 -3.08 -0.01", "Sb 3.40 0.00 0.00"]}, "warnings_in_any_run_including_those_set_aside": {"cutoff_below_recommended": "The cutoff of 420 eV is below the recommended 500 eV.", "lost_moment": "An atom or the cell lost its initial magnetic moment.", "barrier_in_doubt": "The path is highest at an end point, so it has no barrier, to the accuracy of force_tolerance.", "neb_end_point": "The last end point is roughly 0.007 eV above its minimum, with a residual force of 0.0469 eV/Å, so the barrier from this end point is underestimated.", "no_starting_moments": "The calculation may have missed a lower-energy magnetic state."}, "run_times": ["a first look at one charge, with several r²SCAN relaxations side by side, in our DFT code (65 atoms): 1,107 s on 16 vCPUs (AMD EPYC).", "a stretch of the search, which is many r²SCAN relaxations and elastic bands, in our DFT code, 3 runs (65 to 129 atoms): 3,403 to 6,605 s each on 16 vCPUs (AMD EPYC).", "r²SCAN single point, in our DFT code, 2 runs (65 atoms): 91 to 100 s each on 16 vCPUs (AMD EPYC).", "r²SCAN single point, at the higher cutoff and on the finer mesh, in our DFT code, 3 runs (129 atoms): 241 to 308 s each on 16 vCPUs (AMD EPYC).", "relaxations in r²SCAN and then in HSE06, in our DFT code (65 atoms): 491 s on 16 vCPUs (AMD EPYC).", "elastic bands in r²SCAN and then in HSE06, with their ends' relaxations, in our DFT code, 2 runs (65 atoms): 1,061 to 1,114 s each on 32 vCPUs (AMD EPYC).", "HSE06 single point, in our DFT code (65 atoms): 397 s on 16 vCPUs (AMD EPYC).", "r²SCAN single points that test a closed shell against spin-polarised states, in our DFT code (129 atoms): 524 s on 16 vCPUs (AMD EPYC).", "r²SCAN and HSE06 single points that test a closed shell against spin-polarised states, in our DFT code, 2 runs (65 atoms): 2,175 to 2,316 s each on 16 vCPUs (AMD EPYC)."]}